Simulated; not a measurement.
{"material": "amorphous SiO₂/largely crystalline HfO₂ with an oxide layer of 50% Ge and 50% Ti", "family": "dipole layers between amorphous silica and largely crystalline hafnia", "design": {"dopant": "Ge", "codopant": "Ti", "share": 50}, "added_cations_1e14_per_cm2": {"Ge": 3.63, "Ti": 3.63}, "method": "Learned potentials made this structure. NEP89 quenched the two films, and PET-MAD relaxed them, and then, with every mass set to 25 u, melted the middle of the stack at 5000 K, held it at 3200 K for 4.5 ps, cooled it to 1400 K in 9 ps and then to 100 K, and relaxed it. r²SCAN at 500 eV (PAW, Γ point, dipole correction) then relaxed it for up to 12 steps, towards 0.12 eV/Å. Atoms tagged 0 stayed where the potentials put them, and those tagged 2 moved as one body. The undoped stacks' and crystalline oxides' values were calculated beforehand in the DFT code, with the same PAW files. A threshold shift is the vacuum step of a blank, which is the same stack with a layer of HfO₂, less this stack's.", "check_against_measurements": "This method missed its check: for six elements, differences between mean shifts were 0.32 V off, where 0.25 was allowed and predicting no change gives 0.44. That supports a large change's direction, and not its size. The other quantities are unchecked. No measured shift was compared for Ge. Measured with Ti alone, in other stacks: about +0.25 V for 1 nm of its oxide (Maeng et al., Applied Physics Letters 96, 082905, 2010).", "limits": "There is no silicon channel, gate metal or fixed charge, and the layer was put at the interface by hand. The potentials have no explicit long-range electrostatics. PET-MAD's energies favour large dipoles more than r²SCAN's do, so it probably exaggerates differences between layers. The slab's free faces can set its gap. The melt's height is fixed by an assumed volume for each oxide, which the added thickness mostly repeats.", "note": "This is one small glass. Its step scatters from glass to glass by 0.6 to 1.2 V, depending on the layer, so only the mean of many is a prediction. A state's shares are as the DFT code divides it among the atoms, and another division would give other shares.", "zero_of_the_shifts": "The blank only adds HfO₂ to HfO₂, which should shift nothing, yet its vacuum step lies 0.26 ± 0.05 V from that of the stack with no layer, for an unknown cause. So the zero of these shifts is unsure by about that much, and those from the blank were mostly more negative than the measured ones. This layer's mean shift is negative from the blank and positive from the stack with no layer, so the calculation doesn't show which way it moves a threshold.", "threshold_shift_of_all_cells_V": {"mean": -0.12, "standard_error": 0.07, "cells": 124, "mean_from_the_stack_with_no_layer": 0.134}, "r2SCAN": {"vacuum_step_hafnia_less_silica_eV": -0.989, "slab_gap_eV": 3.053, "highest_filled_state_shares": {"O": 0.95, "Si": 0.0, "Hf": 0.05, "Ti": 0.0, "Ge": 0.0}, "lowest_empty_state_shares": {"O": 0.23, "Si": 0.0, "Hf": 0.03, "Ti": 0.72, "Ge": 0.02}, "threshold_shift_V": -0.939, "largest_force_left_eV_per_angstrom": 0.096, "dopants": {"Ge": {"effective_coordination_number": 4.21, "oxygen_bond_angstrom": 1.777, "share_of_its_oxygens_on_Si": 0.27, "share_of_its_oxygens_on_Hf": 0.53}, "Ti": {"effective_coordination_number": 4.56, "oxygen_bond_angstrom": 1.901, "share_of_its_oxygens_on_Si": 0.16, "share_of_its_oxygens_on_Hf": 0.74}}, "Si_O_Si_bridges": 44, "oxygens_on_one_Si": 8, "O_O_bonds": 0}, "structure_from_the_learned_potentials": {"cell_angstrom": [10.5, 10.5, 29.0], "elements": "O O O O Si O O Si Si Si O O Si O O O O Si Si O O O O O Si Si O Si O O O O O Si Si Si O Si Si Si Si O O O O O O Si O O O O O O O O O O Si Si Si O O Si O O Si O O O Si O O O O O Hf O O Hf O O O O Hf O O O O O O O Hf O Hf O Hf O O Hf O O Hf Hf Hf Hf O Hf Hf O O Hf O O Hf O O O O O O Hf Hf O Hf O O O O O Hf Hf Hf O O Hf O Hf O O Hf O O O Ti O O O O O O O Ge O Ge O O Ti Ge O Ti O Ti O O Ge O O", "tags": "101101000001100010010001011001010111111110001101100101011110111010010001211112222122122111112211122211121112211212122121211121121212222212211222111111111111111111111111", "positions_angstrom": [[1.988, 6.347, 10.9], [8.428, 9.501, 7.422], [1.141, 2.797, 9.634], [10.382, 6.737, 12.632], [6.46, 1.243, 5.945], [8.356, 8.512, 12.217], [7.334, 5.438, 5.662], [0.918, 10.482, 6.46], [5.293, 10.36, 8.19], [8.407, 6.592, 6.121], [3.147, 2.494, 6.028], [8.439, 4.999, 12.436], [7.027, 8.362, 11.3], [2.041, 4.934, 5.999], [6.105, 4.55, 7.912], [6.341, 0.931, 7.538], [5.191, 0.11, 9.755], [0.314, 2.493, 8.272], [7.405, 8.448, 8.117], [1.638, 10.267, 10.284], [0.814, 1.424, 7.182], [8.409, 8.034, 5.29], [5.873, 8.886, 7.729], [4.784, 5.234, 10.098], [0.693, 5.272, 6.866], [4.971, 0.034, 12.572], [5.446, 1.451, 11.921], [3.574, 0.929, 6.074], [9.287, 2.164, 8.665], [5.266, 2.723, 9.62], [3.861, 0.274, 7.549], [3.448, 10.223, 12.148], [2.281, 0.068, 5.562], [0.57, 9.525, 9.286], [2.652, 6.342, 12.452], [9.873, 5.385, 11.856], [6.571, 6.82, 11.282], [0.855, 6.498, 9.709], [8.991, 1.209, 9.933], [7.167, 4.658, 13.425], [1.957, 0.228, 11.833], [7.872, 6.982, 7.613], [10.147, 10.115, 5.511], [5.003, 0.852, 5.275], [5.938, 9.337, 12.025], [0.362, 8.022, 9.767], [0.218, 3.897, 7.531], [5.864, 1.459, 10.381], [10.206, 2.481, 14.419], [9.927, 5.966, 6.095], [1.153, 6.205, 8.094], [4.225, 6.621, 12.216], [7.592, 0.254, 5.285], [0.163, 5.849, 18.084], [3.555, 4.084, 8.039], [7.445, 1.236, 10.263], [2.543, 4.843, 13.076], [5.169, 3.062, 15.742], [0.638, 2.67, 11.167], [6.264, 4.364, 6.28], [5.372, 5.767, 11.503], [9.678, 10.298, 9.593], [10.07, 5.601, 10.254], [4.898, 4.13, 8.953], [9.755, 1.846, 11.221], [6.743, 2.852, 5.831], [3.355, 4.049, 6.413], [0.343, 4.015, 12.099], [0.94, 9.397, 7.664], [4.732, 4.597, 5.725], [8.635, 9.6, 5.813], [7.424, 8.644, 9.742], [4.64, 9.457, 21.909], [8.515, 7.978, 20.004], [3.935, 7.668, 15.879], [6.008, 0.721, 19.643], [7.201, 2.301, 19.578], [7.409, 0.71, 23.669], [2.111, 9.455, 21.703], [0.869, 2.457, 23.291], [7.408, 7.713, 23.681], [6.972, 8.604, 15.567], [7.408, 4.206, 23.675], [4.965, 4.211, 23.718], [3.001, 0.544, 17.342], [4.965, 7.705, 23.72], [4.644, 2.459, 21.904], [8.922, 6.716, 14.742], [2.993, 9.121, 17.951], [8.499, 4.007, 19.994], [1.121, 4.706, 15.282], [3.176, 2.671, 17.845], [6.114, 2.458, 23.298], [9.887, 9.456, 21.912], [4.658, 4.12, 17.391], [0.776, 7.527, 19.81], [1.968, 9.171, 19.674], [4.967, 0.71, 23.72], [7.36, 5.966, 21.72], [6.112, 9.457, 23.301], [8.481, 2.216, 17.877], [0.229, 9.681, 18.693], [0.773, 0.633, 14.842], [0.863, 5.958, 23.294], [2.159, 2.673, 19.616], [9.702, 7.855, 18.529], [7.266, 1.002, 15.475], [3.526, 7.707, 22.189], [6.108, 5.958, 23.301], [3.336, 4.24, 20.12], [0.841, 4.253, 19.833], [8.773, 7.709, 22.202], [5.007, 0.33, 14.144], [7.358, 9.459, 21.716], [9.765, 3.899, 18.558], [4.643, 5.959, 21.901], [10.221, 4.211, 23.722], [5.918, 3.512, 18.656], [2.162, 7.711, 23.667], [4.856, 0.539, 16.797], [9.889, 5.961, 21.908], [2.004, 5.87, 19.579], [7.127, 9.6, 19.574], [2.71, 0.657, 19.602], [3.529, 4.209, 22.186], [0.993, 7.571, 16.047], [2.21, 2.093, 14.637], [2.115, 2.46, 21.703], [5.87, 8.418, 18.655], [2.162, 4.204, 23.66], [4.356, 7.497, 17.832], [3.53, 0.708, 22.186], [8.776, 4.21, 22.201], [10.222, 0.709, 23.72], [9.891, 2.461, 21.908], [0.867, 9.455, 23.293], [8.621, 0.665, 19.981], [8.779, 0.709, 22.198], [2.162, 0.705, 23.657], [3.335, 7.602, 19.975], [10.315, 5.961, 16.047], [2.112, 5.964, 21.707], [10.22, 7.706, 23.725], [7.364, 2.463, 21.714], [7.104, 6.807, 15.94], [8.553, 6.838, 17.151], [7.61, 3.357, 14.295], [9.278, 4.127, 16.473], [5.745, 6.033, 17.026], [6.672, 5.8, 14.456], [0.26, 2.135, 18.952], [2.348, 9.903, 15.4], [8.15, 9.904, 15.863], [8.408, 9.65, 17.694], [5.514, 1.372, 15.443], [2.233, 7.526, 13.52], [3.295, 5.716, 17.989], [9.906, 0.761, 18.022], [9.316, 7.904, 13.517], [9.476, 0.716, 16.061], [1.483, 3.588, 13.967], [9.478, 9.346, 14.596], [8.734, 2.602, 15.521], [0.92, 10.294, 12.978], [1.855, 1.908, 11.903], [2.438, 8.141, 15.174], [1.076, 0.982, 16.949], [5.943, 4.502, 12.358]]}, "structure_after_r2SCAN": {"cell_angstrom": [10.5, 10.5, 29.0], "elements": "O O O O Si O O Si Si Si O O Si O O O O Si Si O O O O O Si Si O Si O O O O O Si Si Si O Si Si Si Si O O O O O O Si O O O O O O O O O O Si Si Si O O Si O O Si O O O Si O O O O O Hf O O Hf O O O O Hf O O O O O O O Hf O Hf O Hf O O Hf O O Hf Hf Hf Hf O Hf Hf O O Hf O O Hf O O O O O O Hf Hf O Hf O O O O O Hf Hf Hf O O Hf O Hf O O Hf O O O Ti O O O O O O O Ge O Ge O O Ti Ge O Ti O Ti O O Ge O O", "tags": "101101000001100010010001011001010111111110001101100101011110111010010001211112222122122111112211122211121112211212122121211121121212222212211222111111111111111111111111", "positions_angstrom": [[2.088, 6.18, 10.855], [8.428, 9.501, 7.422], [1.198, 2.685, 9.609], [10.455, 6.5, 12.464], [6.46, 1.243, 5.945], [8.429, 8.311, 12.219], [7.334, 5.438, 5.662], [0.918, 10.482, 6.46], [5.293, 10.36, 8.19], [8.407, 6.592, 6.121], [3.147, 2.494, 6.028], [8.517, 4.706, 12.242], [7.117, 8.191, 11.276], [2.041, 4.934, 5.999], [6.105, 4.55, 7.912], [6.341, 0.931, 7.538], [5.202, 0.107, 9.75], [0.314, 2.493, 8.272], [7.405, 8.448, 8.117], [1.681, 10.201, 10.189], [0.814, 1.424, 7.182], [8.409, 8.034, 5.29], [5.873, 8.886, 7.729], [4.793, 5.237, 10.082], [0.693, 5.272, 6.866], [5.046, -0.153, 12.48], [5.502, 1.321, 11.941], [3.574, 0.929, 6.074], [9.287, 2.164, 8.665], [5.258, 2.722, 9.651], [3.861, 0.274, 7.549], [3.543, 10.045, 11.996], [2.281, 0.068, 5.562], [0.569, 9.443, 9.27], [2.769, 6.016, 12.391], [9.956, 5.14, 11.736], [6.674, 6.647, 11.272], [0.916, 6.415, 9.713], [8.999, 1.147, 9.894], [7.299, 4.27, 13.254], [2.044, 0.033, 11.744], [7.872, 6.982, 7.613], [10.147, 10.115, 5.511], [5.003, 0.852, 5.275], [6.018, 9.174, 11.932], [0.416, 7.945, 9.808], [0.218, 3.897, 7.531], [5.877, 1.448, 10.39], [10.439, 2.05, 14.224], [9.927, 5.966, 6.095], [1.153, 6.205, 8.094], [4.338, 6.405, 12.29], [7.592, 0.254, 5.285], [0.352, 5.287, 17.893], [3.555, 4.084, 8.039], [7.458, 1.22, 10.239], [2.751, 4.455, 12.872], [5.454, 2.626, 15.632], [0.7, 2.493, 11.129], [6.264, 4.364, 6.28], [5.473, 5.603, 11.499], [9.678, 10.227, 9.558], [10.17, 5.422, 10.151], [4.898, 4.13, 8.953], [9.804, 1.707, 11.19], [6.743, 2.852, 5.831], [3.355, 4.049, 6.413], [0.451, 3.834, 12.038], [0.94, 9.397, 7.664], [4.732, 4.597, 5.725], [8.635, 9.6, 5.813], [7.478, 8.557, 9.735], [4.977, 8.87, 21.708], [8.836, 7.418, 19.803], [4.096, 7.125, 15.746], [6.311, 0.143, 19.535], [7.465, 1.745, 19.414], [7.746, 0.124, 23.467], [2.448, 8.868, 21.502], [1.206, 1.87, 23.09], [7.746, 7.126, 23.479], [7.202, 8.157, 15.408], [7.746, 3.619, 23.474], [5.303, 3.624, 23.516], [3.256, 0.016, 17.155], [5.302, 7.118, 23.519], [4.982, 1.872, 21.703], [9.096, 6.28, 14.588], [3.268, 8.596, 17.766], [8.784, 3.453, 19.83], [1.332, 4.279, 15.096], [3.41, 2.137, 17.65], [6.451, 1.871, 23.096], [10.224, 8.87, 21.71], [4.896, 3.61, 17.306], [1.075, 6.969, 19.594], [2.248, 8.626, 19.48], [5.304, 0.123, 23.519], [7.697, 5.379, 21.518], [6.45, 8.87, 23.1], [8.718, 1.715, 17.74], [0.514, 9.154, 18.518], [0.974, 0.233, 14.754], [1.201, 5.371, 23.092], [2.416, 2.116, 19.425], [10.015, 7.326, 18.32], [7.484, 0.541, 15.245], [3.863, 7.12, 21.987], [6.446, 5.371, 23.1], [3.629, 3.668, 19.906], [1.111, 3.707, 19.633], [9.11, 7.122, 22.001], [5.064, -0.015, 14.068], [7.696, 8.872, 21.514], [10.006, 3.365, 18.376], [4.98, 5.372, 21.7], [10.558, 3.624, 23.521], [6.166, 2.953, 18.539], [2.499, 7.124, 23.466], [5.146, 0.074, 16.702], [10.226, 5.374, 21.706], [2.276, 5.308, 19.4], [7.429, 9.032, 19.389], [2.969, 0.105, 19.394], [3.866, 3.622, 21.984], [1.129, 7.129, 16.062], [2.442, 1.677, 14.54], [2.453, 1.873, 21.502], [6.165, 7.894, 18.431], [2.499, 3.617, 23.459], [4.609, 6.96, 17.69], [3.868, 0.121, 21.985], [9.114, 3.623, 21.999], [10.559, 0.122, 23.519], [10.229, 1.874, 21.707], [1.204, 8.868, 23.091], [8.936, 0.094, 19.771], [9.116, 0.122, 21.996], [2.499, 0.118, 23.455], [3.638, 7.042, 19.767], [10.486, 5.478, 15.874], [2.45, 5.377, 21.506], [10.557, 7.119, 23.523], [7.701, 1.876, 21.512], [7.305, 6.357, 15.824], [8.764, 6.336, 16.995], [7.8, 2.918, 14.01], [9.46, 3.627, 16.259], [5.977, 5.518, 16.91], [6.836, 5.345, 14.358], [0.496, 1.606, 18.819], [2.547, 9.436, 15.273], [8.365, 9.468, 15.719], [8.673, 9.161, 17.511], [5.748, 0.936, 15.34], [2.226, 7.076, 13.521], [3.514, 5.179, 17.797], [10.143, 0.252, 17.889], [9.416, 7.558, 13.424], [9.681, 0.325, 15.918], [1.745, 3.156, 13.798], [9.715, 8.92, 14.529], [8.936, 2.163, 15.26], [1.048, 9.986, 12.86], [1.899, 1.718, 11.889], [2.577, 7.668, 15.149], [1.312, 0.49, 16.826], [6.044, 4.246, 12.201]]}, "run_times": ["melt and quench of 2 cells with the learned potential PET-MAD, 64 runs (168 atoms): 2,103 to 5,665 s each on 4 vCPUs (AMD EPYC, Intel Xeon).", "r²SCAN relaxation, 126 runs (168 atoms): 106 to 608 s each on 16 vCPUs (AMD EPYC, Intel Xeon).", "HSE06 single point, 4 runs (168 atoms): 455 to 755 s each on 16 vCPUs (AMD EPYC)."]}